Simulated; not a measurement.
{"formula": "SrPdSnSb", "space_group": "Cmcm", "property": "plasma frequency and Fermi velocity", "method": {"name": "r²SCAN+rVV10", "program": "The DFT code and BoltzTraP2 26.3.1", "known_error": "In our tests on 28 metals, its plasma frequencies missed the measured ones by 13% in the median and were mostly too high, most of all in the magnets Fe and FeSn, at 1.7 and 2.6 times the measured."}, "notes": ["BoltzTraP2 interpolated the bands from 1212 irreducible k-points. The sums over the Fermi surface are at 300 K, without spin–orbit coupling. The plasma frequency is Drude's, unscreened. All electrons are taken to have one mean free path λ, which isn't calculated. Correlations that make electrons heavier are left out."], "structure": {"cell": {"a": 4.568, "b": 19.273, "c": 4.737}, "sites": [["Sr", "4c", 0, 0.1056, 0.25], ["Pd", "4c", 0, 0.3221, 0.25], ["Sn", "4c", 0, 0.7475, 0.25], ["Sb", "4c", 0, 0.4573, 0.25]], "relaxed_in": "r²SCAN+rVV10", "starting_structure": "a calculated one, made by putting other elements into a structure from the Materials Project or the Crystallography Open Database and relaxing it with the learned potential PET-OMat"}, "values": {"plasma_frequency_eV": 4.04, "rms_fermi_velocity_1e5_m_per_s": 5.87, "resistivity_times_mean_free_path_1e-16_ohm_m2": 19.7, "lowest_plasma_frequency_eV": 2.73, "highest_plasma_frequency_eV": 4.6, "resistivity_times_mean_free_path_along_best_axis_1e-16_ohm_m2": 15.3, "resistivity_times_mean_free_path_along_worst_axis_1e-16_ohm_m2": 34.8}, "ground_state": {"method": "r²SCAN+rVV10", "program": "dft", "energy_above_hull_meV_per_atom": 58, "magnetic_order": "none"}, "notes_on_the_results": {"notes": ["The plasma frequency is 4.60 eV along a, 4.51 along c and 2.73 along b, with a root mean square of 4.04. On their own k-mesh, these sums have 0.47 states per eV and atom at the Fermi level.", "The resistivity times λ is 15.3 × 10⁻¹⁶ Ω m² along c, 17.2 along a and 34.8 along b, with a harmonic mean of 19.7."]}, "run_times": {"this_property": ["r²SCAN+rVV10 single point with band energies, 7 runs (8 atoms, 200 k-points): from 11 s (bands at 79 k-points) to 29 s (bands at 1,212 k-points) on 16 vCPUs (AMD EPYC), summing to 2.3 min.", "BoltzTraP2, band interpolation and Boltzmann transport, 4 runs (8 atoms): from 4 s (5 bands, 79 irreducible k-points) to 10 s (6 bands, 1,212 irreducible k-points) on 4 vCPUs (Intel Xeon), summing to 24 s.", "Together these used 38 vCPU-minutes."]}}